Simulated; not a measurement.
{"formula": "SrPtCu2", "space_group": "R3m", "property": "plasma frequency and Fermi velocity", "method": {"name": "r²SCAN", "program": "The DFT code and BoltzTraP2 26.3.1", "known_error": "In our tests on 28 metals, its plasma frequencies missed the measured ones by 13% in the median and were mostly too high, most of all in the magnets Fe and FeSn, at 1.7 and 2.6 times the measured."}, "notes": ["BoltzTraP2 interpolated the bands from 1744 irreducible k-points. The sums over the Fermi surface are at 300 K, without spin–orbit coupling. The plasma frequency is Drude's, unscreened. All electrons are taken to have one mean free path λ, which isn't calculated. Correlations that make electrons heavier are left out."], "structure": {"cell": {"a": 4.298, "c": 15.549}, "sites": [["Sr", "3a", 0, 0, 0], ["Pt", "3a", 0, 0, 0.1929], ["Cu", "3a", 0, 0, 0.5043], ["Cu", "3a", 0, 0, 0.8144]], "relaxed_in": "r²SCAN", "starting_structure": "a calculated one from the Alexandria database"}, "values": {"plasma_frequency_eV": 4.93, "rms_fermi_velocity_1e5_m_per_s": 7.35, "resistivity_times_mean_free_path_1e-16_ohm_m2": 15.5, "lowest_plasma_frequency_eV": 3.44, "highest_plasma_frequency_eV": 5.53, "resistivity_times_mean_free_path_along_best_axis_1e-16_ohm_m2": 12.6, "resistivity_times_mean_free_path_along_worst_axis_1e-16_ohm_m2": 28.8}, "ground_state": {"method": "r²SCAN", "program": "dft", "energy_above_hull_meV_per_atom": 65, "magnetic_order": "none"}, "notes_on_the_results": {"notes": ["The plasma frequency is 5.53 eV in the ab plane and 3.44 along c, with a root mean square of 4.93. On their own k-mesh, these sums have 0.36 states per eV and atom at the Fermi level.", "The resistivity times λ is 12.6 × 10⁻¹⁶ Ω m² in the ab plane and 28.8 along c, with a harmonic mean of 15.5."]}, "run_times": {"this_property": ["r²SCAN single point with band energies, 6 runs (4 atoms, 675 k-points): from 15 s (bands at 133 k-points) to 65 s (bands at 320 k-points) on 4 vCPUs (Intel Xeon), summing to 4.2 min.", "r²SCAN single point with band energies (4 atoms, 675 k-points, bands at 1,744 k-points): 17 s on 16 vCPUs (Intel Xeon).", "BoltzTraP2, band interpolation and Boltzmann transport, 4 runs (4 atoms, 3 bands): from 7 s (133 irreducible k-points) to 21 s (1,744 irreducible k-points) on 4 vCPUs (AMD EPYC), summing to 49 s.", "Together these used 25 vCPU-minutes."]}}